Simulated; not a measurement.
{"formula": "La4N2Se3", "space_group": "Pnma", "property": "refractive index and optical absorption", "method": {"name": "r²SCAN+rVV10 by independent particles, moved to HSE06's gap, without excitons, local fields, phonons or spin–orbit coupling", "program": "dft", "known_error": "In our tests on 54 crystals with direct gaps over 1.2 eV, it missed the refractive index measured below the gap by 3% on average, while Abbe numbers were about a quarter too high, and absorption near the edge was often only half the measured."}, "notes": ["r²SCAN+rVV10 misplaces the f levels of La, so the transitions from or to them are unreliable.", "The onsets share the error of HSE06's gap. In our tests on 150 semiconductors to which it gave 1 to 4 eV, HSE06 missed the measured gap by 0.3 eV on average, and was up to about 1 eV too narrow in ionic ones.", "The remaining notes are on the crystal's structure and ground state.", "The gap in r²SCAN+rVV10 is typically 20 to 30% too narrow, by our tests."], "values": {"refractive_index_at_long_wavelengths": 2.6, "electronic_permittivity": 6.74, "refractive_index_at_589_nm": 2.8, "refractive_index_at_589_nm_by_polarisation": {"along a": 2.76, "along b": 2.86, "along c": 2.78}, "birefringence_at_long_wavelengths": 0.071, "birefringence_at_589_nm": 0.102, "abbe_number": null, "onset_of_direct_absorption_at_1_per_μm_eV": 2.75, "onset_above_band_gap_eV": 0.42, "onset_of_direct_absorption_at_10_per_μm_eV": 3.17, "direct_absorption_at_589_nm_per_μm": 0, "efficiency_of_an_ideal_solar_cell_0.5_μm_thick_by_direct_absorption_percent": 7.1}, "structure": {"cell": {"a": 7.109, "b": 11.516, "c": 11.022}, "sites": [["La", "4c", 0.102, 0.25, 0.1664], ["La", "4c", 0.2103, 0.25, 0.5322], ["La", "8d", 0.159, 0.0521, 0.8846], ["N", "8d", 0.0555, 0.6214, 0.964], ["Se", "4c", 0.4222, 0.25, 0.7648], ["Se", "8d", 0.0627, 0.5806, 0.6356]], "relaxed_in": "r²SCAN+rVV10", "starting_structure": "a guess, made by putting other elements into another crystal's structure, and relaxing or resizing it with learned potentials"}, "ground_state": {"method": "r²SCAN+rVV10", "program": "dft", "energy_above_hull_meV_per_atom": 0, "magnetic_order": "none"}, "notes_on_the_results": {"notes": ["Every transition is moved up by 0.48 eV, which makes the least direct gap 2.44 eV, as in HSE06. The band gap in HSE06 is 2.33 eV, and without phonons nothing is absorbed between the two.", "The transition across r²SCAN+rVV10's least direct gap, at Γ, is forbidden or nearly so: its Kane energy 2|p|²/m is under 0.01 eV. The first transition at that point whose mean Kane energy is 1 eV or more lies 0.85 eV higher.", "Direct absorption that is under 1 per μm, but can still matter in a thick piece, begins at the least direct gap of 2.44 eV.", "Some polarisation reaches 1 per μm at 2.72 eV, and at 2.90 eV all of them do, a spread of 0.17 eV. By axis, it is first reached at 2.72 eV along a, 2.77 eV along b and 2.90 eV along c.", "Up to 9 eV, the mean ε₂, smoothed by 0.1 eV, has a peak of 10 at 5.3 eV.", "The mean index rises by 0.2094 from 656 to 486 nm, for an Abbe number of 8.6, which doesn't count, since the crystal absorbs at or near those wavelengths.", "Sunlight (AM1.5G) offers 8.5 mA/cm² above the band gap of 2.33 eV, of which a film 500 nm thick on a mirror, with no reflection at its front, absorbs 3.8 by direct transitions. With only the radiative loss of a perfect absorber with that gap, a film's efficiency would be 7.1%."]}, "run_times": {"this_property": ["HSE06 single point with band energies (36 atoms, 12 k-points, bands at 7 k-points): 78 s on 32 vCPUs (Intel Xeon).", "r²SCAN+rVV10 single point with independent-particle optics (36 atoms, 24 k-points, 559 bands, k·p interpolation between the k-points): 3.9 min on 16 vCPUs (Intel Xeon).", "r²SCAN+rVV10 single point with independent-particle optics (36 atoms, 24 k-points, 1 k-point for the optics, 254 empty bands): 2.0 min on 16 vCPUs (Intel Xeon).", "Together these used 2.3 vCPU-hours."]}}